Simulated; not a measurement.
{"formula": "CaH2", "space_group": "Pnma", "property": "point defect", "of": {"defect": "Sr on Ca's site"}, "method": {"name": "HSE06 supercell at one k-point, with the atoms held where r²SCAN left them after a search in PBEsol, and corrected for its size", "program": "VASP 6.6.1, with our DFT code for the band gap and the permittivities, and pydefect 0.10.1 for the correction"}, "notes": ["Charges from +2 to −2 were calculated, in a supercell of 72 atoms whose images lie 9.6 Å apart. There, at one mean-value k-point, away from Γ, VASP relaxed 17 defect structures with PBEsol, and then, with r²SCAN, the best at each charge that the defect held. A relaxation stops, often at its first step in the second functional, once it is predicted to gain under 4 meV more in the first or 8 meV in the second, and that gain is counted. One that runs out of steps may have up to 50 meV left. The size correction (after Kumagai and Oba) uses a static permittivity of 10.5 to 11.1 by axis.", "An electron that might trap itself beside it wasn't sought. This Sr has no valence electron left to give once the defect's charge is 0, so at +2 the further holes are on the host's atoms. Only the nearest neighbours are listed, so longer bonds may be left out.", "The remaining notes are on the crystal's structure and ground state.", "The gap in r²SCAN is typically 20 to 30% too narrow, by our tests."], "caution": "Some of these results are doubtful; see the notes after them.", "structure": {"cell": {"a": 5.888, "b": 3.555, "c": 6.759}, "sites": [["Ca", "4c", 0.2392, 0.25, 0.1111], ["H", "4c", 0.3557, 0.25, 0.4278], ["H", "4c", 0.4737, 0.25, 0.8238]], "relaxed_in": "r²SCAN", "starting_structure": "a measured one from the Crystallography Open Database"}, "values": {"host_band_gap_eV": 4.05, "stable_charges": [2, 0], "transition_levels": [{"charges": "+2/0", "above_valence_band_eV": 0.98, "below_conduction_band_eV": 3.07}]}, "ground_state": {"method": "r²SCAN", "program": "our DFT code", "energy_above_hull_meV_per_atom": 0, "magnetic_order": "none"}, "notes_on_the_results": {"notes": ["VASP then ran HSE06 on four of the defect's structures and on the perfect cell, with the atoms held. Those are the states that were stable in r²SCAN or might become so, and the hybrid hasn't tested any other charge. The valence-band top is the perfect cell's highest level, moved by r²SCAN's step from its k-point to the true top, and the gap of 4.1 eV is HSE06's by our DFT code.", "As the Fermi level rises through the gap, the defect's charge goes from +2 to 0. (+2/0) lies 0.98 eV above the valence-band top and 3.07 eV below the conduction-band bottom. It takes more than one electron at once (negative U), and there the charge +1 lies 0.81 eV higher. No negative state was found to be stable in the gap.", "Counting from the valence-band top, the study from r²SCAN's energies, in the same gap, has (+2/0) at 0.92 eV.", "At a charge of 0, it has 9 H at 2.34 to 2.64 Å, where Ca had 9 H at 2.24 to 2.61 Å. At a charge of +2, it has 9 H at 2.32 to 2.81 Å, where Ca had 9 H at 2.24 to 2.61 Å (of which 1 H is now 3.20 Å away), and one H atom has moved 2.9 Å off its site, and two H have formed a bond of 0.86 Å.", "HSE06 often makes so wide a gap too narrow, by a few tenths of an eV or, in the widest, by over 2 eV, so levels may lie further from one edge or both than is given, and one just inside the true gap may be missed.", "The remaining notes are on the crystal's structure and ground state.", "Only estimates put some other structures of this formula higher, so one may still be lower. They rest partly on a stored DFT result in VASP's r²SCAN, shifted by a fit to the scale of our DFT code's r²SCAN, and partly on a structure that a learned potential relaxed, and DFT didn't."], "on_the_method": {"known_error": "This sort of defect wasn't checked systematically, but donors' levels deeper than 0.1 eV were 0.3 eV from measured ones on average, and anion vacancies' 0.5 eV."}}, "run_times": {"this_property": ["Our DFT code, r²SCAN single point (12 atoms, 60 k-points): 5 s on 4 vCPUs (AMD EPYC).", "Our DFT code, HSE06 single point with band energies (12 atoms, 54 k-points, bands at 5 k-points): 27 s on 16 vCPUs (AMD EPYC).", "Our DFT code, r²SCAN single point with band energies (12 atoms, 160 k-points, bands at 4 k-points): 8 s on 4 vCPUs (AMD EPYC).", "Our DFT code, r²SCAN DFPT Γ-point phonons, permittivity and Born charges with their ground state (12 atoms, 60 k-points, further k-points of its own for the field's response): 12 s on 16 vCPUs (AMD EPYC).", "pydefect, finite-size charge corrections, 40 runs: 2 to 7 s each on 4 vCPUs (AMD EPYC), summing to 2.0 min.", "Its runs, timed or not, include those on the perfect crystal, and the semilocal search for the defect's structures."]}}